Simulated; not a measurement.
{"formula": "ScCu2Si2", "space_group": "I4/mmm", "property": "Bader charges", "method": {"name": "r²SCAN, with Bader's analysis of the density", "program": "our DFT code", "known_error": "In our tests on over 100 crystals, our DFT code's and VASP's mean charges of an element differed by 0.01 e in the median, and by about 0.3 e at most, in perchlorates, where our DFT code's match a calculation with all the electrons."}, "notes": ["A Bader charge is not an oxidation state: in a salt it's usually smaller, and in an alloy it also counts how the atoms share the space.", "Our own script averages the atoms' charges, and gives any maximum of the density on a bond between two like atoms of a non-metal or metalloid to those atoms.", "Electrons between the atoms, as in an electride, count as an atom's unless the density has a maximum there."], "structure": {"cell": {"a": 3.802, "c": 10.028}, "sites": [["Sc", "2a", 0, 0, 0], ["Cu", "4d", 0, 0.5, 0.25], ["Si", "4e", 0, 0, 0.3864]], "relaxed_in": "r²SCAN", "starting_structure": "a calculated one from the Materials Project"}, "values": {"mean_charges_e": {"Sc": 1.59, "Cu": -0.3, "Si": -0.5}, "mean_basin_volumes_Å3": {"Sc": 11.3, "Cu": 13.5, "Si": 17.1}}, "ground_state": {"method": "r²SCAN", "program": "our DFT code", "energy_above_hull_meV_per_atom": 0, "magnetic_order": "none"}, "run_times": {"this_property": ["Our DFT code, r²SCAN single point with Bader charges (5 atoms, 1,200 k-points): 6 s on 4 vCPUs (AMD EPYC)."]}}